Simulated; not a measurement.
{"film": "Al3Ti", "face": "Al₃Ti(110)", "precursor": "Ti(N(CH3)2)3Cp", "co_reactants": ["AlH3(N(CH3)3)"], "abbreviations": {"CpH": "cyclopentadiene, C5H6", "Cp": "cyclopentadienyl, C5H5"}, "about": "A calculated cycle of thermal atomic layer deposition (ALD), in growth on one face of the film itself, so it says nothing of nucleation on another material. Its values are calculated, and use a measurement only where they say so. The precursor and the process may never have been tried, and volatility wasn't calculated. * marks an adsorbed species, (g) a gas and (s) a solid. Formulas show which atoms are joined, and no multiple bonds.", "caveat": "In rev-vdW-DF2's tests of this slab with Cl, CO and an adatom, a finer k-mesh than the energies' moved an energy of adsorption by up to 0.03 eV (1.9%), a wider cell (where the site was the same) by 0.007 eV (0.5%), and more held layers by 0.07 eV (4.5%), where the percentages are of those energies' mean size.", "series": ["Thermal ALD on Al₃Ti(110) with AlH3(N(CH3)3), in which the metal's precursor changes", "Thermal ALD on Al₃Ti(110) from Ti(N(CH3)2)3Cp, in which the co-reactant changes", "Thermal ALD from Ti(N(CH3)2)3Cp and AlH3(N(CH3)3), in which the film or its face changes"], "conditions": "Ti(N(CH3)2)3Cp at 10 Pa for 2 s, then AlH3(N(CH3)3) at 100 Pa for 10 s, each followed by 5 s in vacuum.", "method": {"slab": "The slab was cut from the crystal at rev-vdW-DF2's lattice (a = 3.833, c = 8.610 Å), and is 8.1 Å thick, with its lowest 57% of atoms held and Al outermost. In rev-vdW-DF2 it had the lowest surface energy of 23 endings of 9 low-index faces that aren't polar, each in its smallest cell, at chemical potentials midway between those of the film's equilibria with its two neighbouring solids.", "dft": "Plane-wave PAW DFT in our DFT code. Each adsorbed fragment and each step was calculated alone on a slab about 11 to 14 Å wide. Learned potentials proposed poses and paths, and rev-vdW-DF2 gave the structures and the adsorbates' harmonic vibrations. r²SCAN+rVV10, optB88-vdW and RPBE are single points on those. optB88-vdW is close kin to rev-vdW-DF2, so their agreement shows little. RPBE has no dispersion, and can leave a molecule unbound on those structures, which acts as a false barrier to its landing, so its kinetics means little for bulky precursors.", "network": "The steps were listed by rule: the loss of each ligand, the scissions of small fragments, chosen transfers of H and of ligands, and the ways to volatile products. A step outside that list may be faster. A metal complex or silane that any of our cycles doses is taken only in the pose in which it lands, even where a step makes it on the face. Some have a form that is lower by 0.2 to about 2 eV, so such a step can be far too slow. A larger ligand breaks down only by the one or two routes that a rough search with the learned potential PET-MAD found easiest, and takes H in one order. That choice matters: for one Ru precursor, adding other cycles' carbon fragments cut the growth 7 to 600 times, and the precursor's own deposition thousands of times. The co-reactant by itself runs on all this cycle's steps, which depend on the precursor's ligands, so its own deposit, and whether growth counts as self-limited, can differ greatly between cycles on one face.", "rates": "Harmonic transition-state theory, on the adsorbates' own modes less a saddle's lowest, with those under 50 cm⁻¹ raised to that, and ideal gases with their full entropy. There's no tunnelling, and equivalent paths count once. Diffusion and a molecule's landing in its adsorbed state are assumed to have no barrier. An atom joins or leaves a solid, with no barrier, as a bare adatom. On a flat face a lone one usually lies well above the solid, so the last ligand may leave more easily at a real step or island. A metal atom can also do so with one of the face's O, as at a kink, and in a further run with one halogen. Either can give etching, which may or may not be real. Where DFT's layers of a compound film's own elements, or of Al or Zn, gather into islands, atoms also pass straight between those and the solids, which can speed etching as well as growth, though a step's values are a lone adatom's. Other atoms first have to leave theirs.", "simulation": "Our own mean-field rate equations, with 15 sites a nm² and nothing fitted to measurements, ran from the clean face for up to 100 cycles. Residues can go on building up for thousands, so even a growth that isn't marked as still changing may later fall, or stop. By-products never return, one with a metal, Si or B but no C or H leaves no faster than its vapour pressure in that functional allows (where it isn't also a reactant, and the calculated solids and 100 Pa of O2 can make it up; RPBE's is often many powers of ten above the others', and can give false etching), and the face keeps its structure. In a cycle, residues stay on top and block the face, and a solid that their chemical potentials favour is only noted. The precursor was also run by itself, on the steps that all its cycles on this face share, and once more with its metal's carbides, nitrides, oxides and phosphides free to grow and one atomic layer of the film within reach. Any carbon of its own can also become graphite, with no barrier, in a third such run, and in no other. In those three its own O, and its N except on a nitride, are crowded as its other fragments are. No other solid has a surface of its own, so the model can miss the growth of an oxide that ends a real window. The cycles ended sooner only where they repeated exactly, or were very slow to integrate. Any others are marked as still changing if their deposit varied by over 5% plus 0.005 atoms a nm² in the last 30, unless they swing. A swing's mean can depend on the time steps. The metal and each calculated compound of the film's two elements can grow, with no barrier to nucleation or to mixing, though a bare metal atom reaches a compound only through its pure solid, and one atomic layer of the earlier film can react in each cycle, or in the whole of a reactant's run by itself. Many windows rest on that depth. Bare foreign adatoms that are under 1e-20 a site name no solid, unless the face also holds islands of them, or bare carbon chains.", "crowding": "A fragment's binding weakens as in DFT's layers of it, or of one with the same two or more atoms other than H, and steeply beyond the densest, which a small cell can make too sharp for a large ligand. Any other, and NH3, is raised by the layer's spreading pressure times its van der Waals footprint, and if it's volatile by at most its binding. Any attraction in DFT's layers is left out, unless single atoms gather into islands. A gas with a calculated vapour pressure counts as volatile above 1e-4 Pa, a sharp switch that can itself start or stop the growth. Only this cycle's own layers lend their curves, so another cycle on this face may crowd the same fragment differently. A molecule that may lie on top of the layer takes almost no room, so one that evaporates slowly can pile up past a layer. A metal complex's saddle is raised as its reactants are, and any other by the mean of its two sides. There are no hydrogen bonds between unlike species, so NH3 and H2O are hindered too much. In 5678 of our rev-vdW-DF2 calculations of a fragment or a saddle in a layer of another, made after this rule was chosen, the mean rise was 0.52 eV, and 0.80 eV by this rule, whose mean error was 0.50 eV (77% of the rises' mean size). 40% of those layers were of O, CO, Cl or F, and 75% on pure metals. A full layer can jam, since a step's products need their whole size in it, which can give a false lack of growth. Growth can be very sensitive to those sizes: making one residue 7% smaller cut one cycle's a hundredfold, and giving fragments that differ only in H their own sizes, in place of one, moved some onsets by over 200 K, in several functionals alike. The model also assumes that H crowds only H, that bare metal atoms crowd only each other, that a co-reactant's own O, N, halogen, Si, B, Al or Zn species crowd only each other (but for O beside a halide or oxide precursor), and that all the rest crowd each other. In DFT's layers those groups do crowd each other. The assumption stands in for a real layer's defects and for reactions on top of it, so the groups' amounts can add up to more than a real face holds. One further run has a single group. Where a layer was calculated in two cells, and its lone fragment binds more strongly in the wider one than in the narrower, that gain is left out, as is any smaller repulsion. Once off its Al, the alane's amine is crowded with the precursor's residues, on its own layer's curve, but is raised by at most its binding."}, "checks_against_measurements": ["This model missed our pass mark against published processes (70% of each outcome right, and temperatures within 50 K, better than guessing their median and 75% in order). So did an earlier version, whose cases guided its changes. It ran at its own doses, on flat faces, and is fitted to no case, but wasn't built blind to any. Growth counted, self-limited or not, at any temperature that the paper tried, unless one foreign solid stayed favoured. The figures are rev-vdW-DF2's. Its new cases are too few for a pass. Of 6 processes that grew the metal, it grew it in 3, but all of those are just old cases with one more dose. In 6 that grew an oxide or a nitride, it grew no metal, but nothing else either. For 7 precursors, its temperatures of decomposition were a mean 219 K from the published ones (42% of the absolute temperature; +162 K with its sign), or 120 K (23%; +40 K) if their carbon can become graphite, against 85 K for guessing their median. Many of the published ones are only upper bounds, and one is disputed. On the old cases, which are no test of the changes, it grew the metal in 19 of the 24 that did (RPBE in 4, and rev-vdW-DF2 in 2 if every adsorbate crowds every other), and wrongly in 3 of the 11 that didn't. It was off by 78 K (16%; +58 K) in 18 lowest reported temperatures of growth, against 47 K for guessing, and by 267 K (50%; +255 K) in 8 of decomposition, or 126 K (24%; +37 K) with graphite, against 86 K. Temperatures outside 50 to 650 °C count as those ends, and without graphite 9 of the 15 precursors didn't decompose below 650 °C. Most of the processes that grew the metal burn the ligands of Ru, Rh or Ir, and none confirms the model's growth from a chloride, or of a silicide or an aluminide.", "Against the tabulated enthalpies of 26 whole reactions of 12 precursors (halides, carbonyls and RuO₄), for each molecule of precursor, the mean absolute error was 1.57 eV (47% of the mean size) in rev-vdW-DF2, 1.59 (47%) in r²SCAN+rVV10, 1.94 (57%) in optB88-vdW and 1.76 (52%) in RPBE. Every one was too far uphill in every method, so the methods' spread doesn't show this error. VASP repeated three of them in all but RPBE, and was a further 0.05 to 0.36 eV uphill (2% to 13% of the error). In rev-vdW-DF2, 93 differences between them of over 0.3 eV (5.1 on average) were 15% off, and 95% had the right sign. So rev-vdW-DF2 missed our pass mark (0.5 eV and 15%). For 3 that burn two precursors' ligands, the mean absolute error was 5.53 eV (8.9% of the mean size) in rev-vdW-DF2, 4.46 (7.1%) in r²SCAN+rVV10, 5.67 (9.1%) in optB88-vdW and 4.88 (7.8%) in RPBE. So rev-vdW-DF2 missed our pass mark (the same).", "Against 15 barriers of small molecules on Ru, Rh, Ir and NiAl, derived from measurements (three are those of functionals that match molecular beams, one of them RPBE), the mean absolute error was 0.41 eV (46% of the mean size) in rev-vdW-DF2, 0.50 (55%) in r²SCAN+rVV10, 0.35 (39%) in optB88-vdW and 0.16 (18%) in RPBE. On average rev-vdW-DF2 put the 7 from the gas 0.56 eV (77%) too low, the 5 splittings on the surface 0.29 eV (31%) too low and the 3 recombinations 0.28 eV (22%) too high. In rev-vdW-DF2, 29 differences between them of over 0.2 eV (0.87 on average) were 58% off, and 86% had the right sign. So rev-vdW-DF2 missed our pass mark (0.2 eV and 25%, with differences under 50% off and 85% right in sign). RPBE met it. Trends between faces are barely tested. No measured case had a halogen, a precursor or a large ligand, or was on Mo or a silicide.", "Against 9 binding energies of H, O and small molecules on Ru, Rh and Ir, derived from measurements, the mean absolute error was 0.33 eV (29% of the mean size) in rev-vdW-DF2, 0.49 (43%) in r²SCAN+rVV10, 0.33 (29%) in optB88-vdW and 0.29 (25%) in RPBE. In rev-vdW-DF2, all of them were too strong. RPBE's error is mostly that of NH₃ and two alkanes, which it binds too weakly or not at all. In rev-vdW-DF2, 7 differences between them of over 0.2 eV (0.61 on average) were 25% off, and 100% had the right sign. So rev-vdW-DF2 missed our pass mark (0.2 eV and 25%, with differences under 50% off and 85% right in sign). Trends between faces are barely tested. No measured case had a halogen, a precursor or a large ligand, or was on Mo or a compound."], "this_network": {"fragments": 87, "steps": {"with a saddle": 130, "with an estimated top": 2}, "layers": 17}, "how_steps_are_given": "Each functional's list is the reaction energy and the barrier (electronic, in eV), and log10 of the rate constant per second at 200, 300 and 400 °C. All are for the bare face, and count from reactants that lie apart, so crowding changes them. A rate is the constant times each reactant's coverage, and a landing's is for one site at its dose's pressure. The bonds and the prefactor are rev-vdW-DF2's, and the prefactor goes with the electronic barrier at 300 °C. The lists of fastest steps rank only scissions, chosen transfers and desorption, and not additions or most other reverse steps, which may be faster.", "cycle": {"simulation": "rev-vdW-DF2's at 400 °C", "outcome": "no growth of Al3Ti, with solid AlN favoured; the co-reactant by itself, from the clean face, goes on depositing its own metal", "route": "A closed route for one unit of film, which doesn't run at any useful rate. It's pieced together from the commonest steps in any of that simulation's cycles, with a preference for taking up a co-reactant and for ordinary by-products.", "net": {"reaction": "Ti(N(CH3)2)3Cp(g) + 3 AlH3(N(CH3)3)(g) → Al3Ti(s) + 3 N(CH3)3(g) + 3 CH3NCH2(g) + 3/2 C2H4(g) + 3/2 H2(g) + 2 CH4(g)", "electronic energy, and free energy at 200, 300 and 400 °C with each gas at 1 bar, in eV": {"rev-vdW-DF2": [1.94, -2.88, -3.87, -4.85], "r²SCAN+rVV10": [2.06, -2.75, -3.74, -4.72], "optB88-vdW": [2.64, -2.17, -3.16, -4.15], "RPBE": [-0.41, -5.22, -6.21, -7.19]}, "agreement": "The functionals agree on the sign at 300 °C, where they differ by up to 3.05 eV, or 72% of its mean size.", "by_other_methods": {"about": "Enthalpy at 298 K, partly from measurement. The gases and the solid's free atoms are in each method, in Gaussians, with rev-vdW-DF2's vibrations. The atoms condense by their elements' measured enthalpies of sublimation (CRC Handbook, 2000), and a compound forms from its elements in rev-vdW-DF2. It has no spin–orbit coupling, whose lowering of a heavy atom would put deposition further downhill. No rate or simulation uses it. Against the tabulated enthalpies of 12 reductions of gaseous halides and oxides by H₂, the mean absolute error was 0.46 eV (20% of the mean size) in ωB97M-V, 0.55 (23%) in ωB97M(2) and 0.35 (15%) in CCSD(T). So ωB97M-V missed our pass mark (0.5 eV and 15%). On the 26 reactions by which the slabs' methods were checked, the mean absolute error was 0.72 eV (21% of the mean size) in ωB97M-V, 0.85 (25%) in ωB97M(2) and 0.32 (9.4%) in CCSD(T). On the 3 that burn ligands, the mean absolute error was 1.68 eV (2.7% of the mean size) in ωB97M-V, 1.68 (2.7%) in ωB97M(2) and 0.32 (2.1%) in CCSD(T) (on the 1 that gave a value). No scored case had Rh or Ir.", "enthalpy_at_25_°C_eV": {"CCSD(T)": 2.13, "ωB97M-V": 1.51, "ωB97M(2)": 2.11}}}, "doses": [{"dose": "Ti(N(CH3)2)3Cp", "sum": "Ti(N(CH3)2)3Cp(g) → Ti(Cp)* + 3 CH3NCH2(g) + 3/2 H2(g)", "steps": [{"step": "Ti(N(CH3)2)3Cp(g) → Ti(N(CH3)2)3(Cp)*", "rev-vdW-DF2": [-1.11, 0.0, 3.7, 3.7, 3.6], "r²SCAN+rVV10": [-1.19, 0.0, 3.7, 3.7, 3.6], "optB88-vdW": [-1.23, 0.0, 3.7, 3.7, 3.6], "RPBE": [0.56, 0.56, -10.5, -9.2, -8.2]}, {"step": "Ti(N(CH3)2)3(Cp)* → Ti(N(CH3)2)2(Cp)* + N(CH3)2*", "rev-vdW-DF2": [-1.54, 0.58, 5.7, 6.7, 7.5], "r²SCAN+rVV10": [-1.67, 0.39, 7.7, 8.4, 8.9], "optB88-vdW": [-1.45, 0.54, 6.1, 7.1, 7.8], "RPBE": [-1.04, 0.92, 2.1, 3.7, 4.9], "bonds_at_the_saddle": "Ti–N 3.01 Å", "log10_prefactor": 11.8}, {"step": "Ti(N(CH3)2)2(Cp)* → Ti(N(CH3)2)(Cp)* + N(CH3)2*", "rev-vdW-DF2": [-0.46, 0.55, 7.8, 8.8, 9.5], "r²SCAN+rVV10": [-0.41, 0.53, 8.0, 9.0, 9.6], "optB88-vdW": [-0.42, 0.55, 7.8, 8.8, 9.5], "RPBE": [-0.65, 0.41, 9.3, 10.0, 10.5], "bonds_at_the_saddle": "Ti–N 3.85 Å", "log10_prefactor": 13.6}, {"step": "Ti(N(CH3)2)(Cp)* → Ti(Cp)* + N(CH3)2*", "rev-vdW-DF2": [-0.03, 0.88, 4.0, 5.6, 6.8], "r²SCAN+rVV10": [-0.24, 0.81, 4.7, 6.2, 7.2], "optB88-vdW": [-0.03, 0.88, 4.0, 5.6, 6.7], "RPBE": [-0.35, 0.7, 5.9, 7.2, 8.1], "bonds_at_the_saddle": "Ti–N 3.19 Å", "log10_prefactor": 13.3}, {"step": "N(CH3)2* → CH3NCH2* + H*", "times": "3", "rev-vdW-DF2": [0.84, 1.24, 1.4, 3.4, 4.8], "r²SCAN+rVV10": [0.94, 1.33, 0.4, 2.6, 4.1], "optB88-vdW": [0.82, 1.31, 0.6, 2.8, 4.3], "RPBE": [1.16, 1.48, -1.1, 1.3, 3.1], "bonds_at_the_saddle": "C–H 1.60 Å", "log10_prefactor": 14.3}, {"step": "CH3NCH2* → CH3NCH2(g)", "times": "3", "rev-vdW-DF2": [1.36, 1.36, 4.2, 6.6, 8.2], "r²SCAN+rVV10": [1.42, 1.42, 3.6, 6.1, 7.8], "optB88-vdW": [1.43, 1.43, 3.5, 6.0, 7.8], "RPBE": [0.39, 0.39, 13.0, 13.1, 13.1], "log10_prefactor": 18.6}, {"step": "2 H* → H2*", "times": "3/2", "note": "Its top is the highest of several saddles.", "rev-vdW-DF2": [0.25, 0.7, 6.2, 7.6, 8.6], "r²SCAN+rVV10": [0.32, 0.78, 5.4, 7.0, 8.1], "optB88-vdW": [0.21, 0.68, 6.4, 7.8, 8.8], "RPBE": [-0.02, 0.54, 7.9, 9.1, 9.9], "bonds_at_the_saddle": "H–H 0.78 Å", "log10_prefactor": 13.8}, {"step": "H2* → H2(g)", "times": "3/2", "rev-vdW-DF2": [0.05, 0.05, 11.3, 11.2, 11.1], "r²SCAN+rVV10": [0.05, 0.05, 11.3, 11.2, 11.2], "optB88-vdW": [0.06, 0.06, 11.1, 11.1, 11.0], "RPBE": [-0.01, 0.0, 11.9, 11.8, 11.6], "log10_prefactor": 11.7}]}, {"dose": "AlH3(N(CH3)3)", "sum": "3 AlH3(N(CH3)3)(g) + Ti(Cp)* → Al3Ti(s) + 3 N(CH3)3(g) + 3/2 C2H4(g) + 2 CH4(g)", "steps": [{"step": "AlH3(N(CH3)3)(g) → AlH3(N(CH3)3)*", "times": "3", "rev-vdW-DF2": [-1.46, 0.0, 4.9, 4.9, 4.9], "r²SCAN+rVV10": [-1.67, 0.0, 4.9, 4.9, 4.9], "optB88-vdW": [-1.39, 0.0, 4.9, 4.9, 4.9], "RPBE": [-0.62, 0.0, 4.9, 4.9, 4.7]}, {"step": "AlH3(N(CH3)3)* → AlH2(N(CH3)3)* + H*", "times": "3", "rev-vdW-DF2": [-0.16, 0.06, 13.0, 13.0, 13.1], "r²SCAN+rVV10": [-0.19, 0.06, 13.0, 13.0, 13.1], "optB88-vdW": [-0.12, 0.11, 12.3, 12.5, 12.6], "RPBE": [-0.11, 0.15, 11.9, 12.1, 12.3], "bonds_at_the_saddle": "Al–H 2.17 Å", "log10_prefactor": 13.5}, {"step": "AlH2(N(CH3)3)* → AlH(N(CH3)3)* + H*", "times": "3", "rev-vdW-DF2": [0.18, 0.42, 9.3, 10.0, 10.5], "r²SCAN+rVV10": [0.2, 0.48, 8.5, 9.4, 10.0], "optB88-vdW": [0.22, 0.46, 8.8, 9.6, 10.2], "RPBE": [0.23, 0.51, 8.3, 9.2, 9.8], "bonds_at_the_saddle": "Al–H 2.09 Å", "log10_prefactor": 13.6}, {"step": "AlH(N(CH3)3)* → Al(N(CH3)3)* + H*", "times": "3", "rev-vdW-DF2": [0.15, 0.51, 7.4, 8.3, 9.0], "r²SCAN+rVV10": [0.1, 0.58, 6.6, 7.7, 8.5], "optB88-vdW": [0.19, 0.49, 7.6, 8.5, 9.1], "RPBE": [0.11, 0.5, 7.5, 8.4, 9.1], "bonds_at_the_saddle": "Al–H 3.40 Å", "log10_prefactor": 12.8}, {"step": "Ti(Cp)* → Ti(cyclo[CCHCHCHCH])* + H*", "rev-vdW-DF2": [0.64, 1.7, -4.1, -1.2, 0.8], "r²SCAN+rVV10": [0.74, 1.96, -6.8, -3.5, -1.1], "optB88-vdW": [0.63, 1.76, -4.7, -1.8, 0.3], "RPBE": [0.93, 1.9, -6.2, -3.0, -0.7], "bonds_at_the_saddle": "C–H 1.62 Å", "log10_prefactor": 13.7}, {"step": "Ti(cyclo[CCHCHCHCH])* → Ti* + cyclo[CCHCHCHCH]*", "rev-vdW-DF2": [1.87, 2.01, -7.8, -4.1, -1.4], "r²SCAN+rVV10": [1.96, 2.1, -8.7, -4.8, -2.1], "optB88-vdW": [1.81, 1.95, -7.1, -3.5, -0.9], "RPBE": [1.87, 1.95, -7.1, -3.5, -1.0], "bonds_at_the_saddle": "Ti–C 3.55 Å", "log10_prefactor": 13.6}, {"step": "Al(N(CH3)3)* → Al* + N(CH3)3*", "times": "3", "rev-vdW-DF2": [-0.16, 0.51, 8.4, 9.3, 9.9], "r²SCAN+rVV10": [-0.02, 0.73, 6.1, 7.4, 8.3], "optB88-vdW": [-0.18, 0.48, 8.7, 9.6, 10.1], "RPBE": [-0.02, 0.36, 9.9, 10.6, 11.0], "bonds_at_the_saddle": "Al–N 3.14 Å", "log10_prefactor": 13.8}, {"step": "cyclo[CCHCHCHCH]* → cyclo[CCCHCHCH]* + H*", "rev-vdW-DF2": [-0.14, 0.92, 4.7, 6.1, 7.1], "r²SCAN+rVV10": [-0.17, 1.07, 3.1, 4.8, 6.0], "optB88-vdW": [-0.07, 0.99, 3.9, 5.5, 6.6], "RPBE": [0.19, 1.23, 1.4, 3.4, 4.9], "bonds_at_the_saddle": "C–H 1.39 Å", "log10_prefactor": 14.2}, {"step": "cyclo[CCCHCHCH]* → CCHCHCHC*", "rev-vdW-DF2": [0.36, 0.56, 7.5, 8.5, 9.2], "r²SCAN+rVV10": [0.41, 0.64, 6.6, 7.8, 8.6], "optB88-vdW": [0.35, 0.49, 8.2, 9.1, 9.7], "RPBE": [0.61, 0.61, 6.8, 8.0, 8.9], "bonds_at_the_saddle": "C–C 2.10 Å", "log10_prefactor": 13.4}, {"step": "N(CH3)3* → N(CH3)3(g)", "times": "3", "rev-vdW-DF2": [1.04, 1.04, 6.6, 8.3, 9.4], "r²SCAN+rVV10": [1.13, 1.13, 5.7, 7.5, 8.8], "optB88-vdW": [1.1, 1.1, 6.0, 7.8, 9.0], "RPBE": [0.27, 0.27, 13.0, 13.1, 13.1], "log10_prefactor": 17.4}, {"step": "CCHCHCHC* → CHCHC* + CHC*", "rev-vdW-DF2": [0.39, 1.22, 0.8, 2.9, 4.4], "r²SCAN+rVV10": [0.36, 1.29, 0.0, 2.3, 3.9], "optB88-vdW": [0.29, 1.16, 1.4, 3.4, 4.9], "RPBE": [0.49, 1.27, 0.2, 2.5, 4.1], "bonds_at_the_saddle": "C–C 2.16 Å", "log10_prefactor": 13.6}, {"step": "CHCHC* → CHCC* + H*", "rev-vdW-DF2": [0.25, 1.2, 0.9, 3.0, 4.6], "r²SCAN+rVV10": [0.28, 1.38, -1.0, 1.4, 3.2], "optB88-vdW": [0.28, 1.21, 0.9, 3.0, 4.5], "RPBE": [0.27, 1.22, 0.7, 2.9, 4.4], "bonds_at_the_saddle": "C–H 1.15 Å", "log10_prefactor": 13.6}, {"step": "CHCC* → C2* + CH*", "rev-vdW-DF2": [0.71, 1.68, -4.3, -1.3, 0.9], "r²SCAN+rVV10": [0.78, 1.76, -5.2, -2.0, 0.3], "optB88-vdW": [0.69, 1.64, -3.9, -0.9, 1.2], "RPBE": [0.91, 1.75, -5.1, -1.9, 0.3], "bonds_at_the_saddle": "C–C 1.90 Å", "log10_prefactor": 13.5}, {"step": "C2* + H* → CHC*", "rev-vdW-DF2": [-0.48, 0.65, 6.4, 7.6, 8.5], "r²SCAN+rVV10": [-0.54, 0.67, 6.1, 7.4, 8.3], "optB88-vdW": [-0.47, 0.63, 6.6, 7.8, 8.6], "RPBE": [-0.53, 0.58, 7.2, 8.3, 9.0], "bonds_at_the_saddle": "C–H 1.83 Å", "log10_prefactor": 13.3}, {"step": "CHC* + H* → C2H2*", "times": "2", "rev-vdW-DF2": [-0.56, 0.48, 8.7, 9.6, 10.2], "r²SCAN+rVV10": [-0.61, 0.45, 9.0, 9.8, 10.4], "optB88-vdW": [-0.54, 0.51, 8.4, 9.3, 10.0], "RPBE": [-0.65, 0.31, 10.6, 11.1, 11.5], "bonds_at_the_saddle": "C–H 1.72 Å", "log10_prefactor": 13.8}, {"step": "C2H2* + H* → CH2CH*", "times": "3/2", "rev-vdW-DF2": [0.06, 0.66, 6.1, 7.4, 8.2], "r²SCAN+rVV10": [0.04, 0.72, 5.5, 6.8, 7.8], "optB88-vdW": [0.04, 0.71, 5.7, 7.0, 7.9], "RPBE": [-0.14, 0.63, 6.5, 7.7, 8.5], "bonds_at_the_saddle": "C–H 1.44 Å", "log10_prefactor": 13.2}, {"step": "CH2CH* + H* → C2H4*", "times": "3/2", "rev-vdW-DF2": [-0.11, 0.75, 5.1, 6.6, 7.6], "r²SCAN+rVV10": [-0.08, 0.79, 4.8, 6.3, 7.3], "optB88-vdW": [-0.17, 0.72, 5.5, 6.9, 7.8], "RPBE": [-0.34, 0.5, 7.9, 8.8, 9.5], "bonds_at_the_saddle": "C–H 1.54 Å", "log10_prefactor": 13.2}, {"step": "C2H4* → C2H4(g)", "times": "3/2", "rev-vdW-DF2": [0.48, 0.48, 12.0, 12.8, 13.1], "r²SCAN+rVV10": [0.52, 0.52, 11.6, 12.5, 13.1], "optB88-vdW": [0.5, 0.5, 11.8, 12.6, 13.1], "RPBE": [-0.17, 0.0, 13.0, 13.1, 13.1], "log10_prefactor": 17.0}, {"step": "C2H2* → 2 CH*", "times": "1/2", "rev-vdW-DF2": [0.17, 0.77, 5.7, 7.0, 8.0], "r²SCAN+rVV10": [0.13, 0.82, 5.1, 6.5, 7.6], "optB88-vdW": [0.13, 0.7, 6.4, 7.6, 8.5], "RPBE": [0.27, 0.74, 5.9, 7.2, 8.2], "bonds_at_the_saddle": "C–C 2.08 Å", "log10_prefactor": 13.8}, {"step": "CH* + H* → CH2*", "times": "2", "rev-vdW-DF2": [-0.23, 0.39, 9.4, 10.1, 10.6], "r²SCAN+rVV10": [-0.24, 0.44, 8.8, 9.6, 10.2], "optB88-vdW": [-0.27, 0.38, 9.4, 10.1, 10.6], "RPBE": [-0.42, 0.29, 10.4, 11.0, 11.3], "bonds_at_the_saddle": "C–H 1.67 Å", "log10_prefactor": 13.5}, {"step": "CH2* + H* → CH3*", "times": "2", "rev-vdW-DF2": [-0.15, 0.83, 4.8, 6.3, 7.4], "r²SCAN+rVV10": [-0.12, 0.83, 4.8, 6.3, 7.4], "optB88-vdW": [-0.17, 0.91, 3.9, 5.6, 6.8], "RPBE": [-0.5, 0.79, 5.3, 6.7, 7.7], "bonds_at_the_saddle": "C–H 1.68 Å", "log10_prefactor": 13.6}, {"step": "CH3* + H* → CH4*", "times": "2", "rev-vdW-DF2": [-0.5, 1.17, 0.7, 2.8, 4.4], "r²SCAN+rVV10": [-0.53, 1.17, 0.7, 2.9, 4.4], "optB88-vdW": [-0.49, 1.23, 0.1, 2.3, 3.9], "RPBE": [-0.73, 1.12, 1.2, 3.3, 4.7], "bonds_at_the_saddle": "C–H 1.58 Å", "log10_prefactor": 13.1}, {"step": "CH4* → CH4(g)", "times": "2", "rev-vdW-DF2": [0.13, 0.13, 11.5, 11.6, 11.6], "r²SCAN+rVV10": [0.13, 0.13, 11.5, 11.6, 11.6], "optB88-vdW": [0.16, 0.16, 11.2, 11.3, 11.3], "RPBE": [-0.05, 0.0, 13.0, 13.1, 12.9], "log10_prefactor": 12.7}, {"step": "Ti* → Ti(s)", "reaction_energy_eV": {"rev-vdW-DF2": -0.8, "r²SCAN+rVV10": -0.58, "optB88-vdW": -0.79, "RPBE": -0.67}}, {"step": "1/3 Ti(s) + Al* → 1/3 Al3Ti(s)", "times": "3", "reaction_energy_eV": {"rev-vdW-DF2": -0.56, "r²SCAN+rVV10": -0.66, "optB88-vdW": -0.54, "RPBE": -0.55}}]}]}, "competing_reactions": {"fastest_steps_of_each_reactant_and_ligand": {"Ti(N(CH3)2)3(Cp)*": [{"step": "Ti(N(CH3)2)3(Cp)* → Ti(N(CH3)2)3Cp(g)", "rev-vdW-DF2": [1.11, 1.11, 9.5, 11.3, 12.6], "r²SCAN+rVV10": [1.19, 1.19, 8.6, 10.5, 11.9], "optB88-vdW": [1.23, 1.23, 8.1, 10.2, 11.6], "RPBE": [-0.56, 0.0, 13.0, 13.1, 13.1], "log10_prefactor": 21.0}, {"step": "Ti(N(CH3)2)3(Cp)* → Ti(N(CH3)2)2(Cp)* + N(CH3)2*", "values": "as above"}, {"step": "Ti(N(CH3)2)3(Cp)* → Ti(cyclo[CCHCHCHCH])(N(CH3)2)3* + H*", "rev-vdW-DF2": [0.02, 1.06, 2.7, 4.4, 5.6], "r²SCAN+rVV10": [0.06, 1.11, 2.2, 4.0, 5.3], "optB88-vdW": [0.03, 1.18, 1.5, 3.4, 4.8], "RPBE": [0.52, 1.76, -4.7, -1.7, 0.4], "bonds_at_the_saddle": "C–H 1.39 Å", "log10_prefactor": 13.7}], "AlH3(N(CH3)3)*": [{"step": "AlH3(N(CH3)3)* → AlH2(N(CH3)3)* + H*", "values": "as above"}, {"step": "AlH3(N(CH3)3)* → AlH3* + N(CH3)3*", "rev-vdW-DF2": [-0.12, 0.57, 7.4, 8.5, 9.2], "r²SCAN+rVV10": [-0.08, 0.7, 6.1, 7.3, 8.2], "optB88-vdW": [-0.14, 0.54, 7.7, 8.7, 9.4], "RPBE": [-0.12, 0.46, 8.6, 9.4, 10.0], "bonds_at_the_saddle": "Al–N 2.77 Å", "log10_prefactor": 13.5}, {"step": "AlH3(N(CH3)3)* → AlH3(N(CH3)3)(g)", "rev-vdW-DF2": [1.46, 1.46, 2.7, 5.3, 7.1], "r²SCAN+rVV10": [1.67, 1.67, 0.4, 3.4, 5.5], "optB88-vdW": [1.39, 1.39, 3.5, 6.0, 7.7], "RPBE": [0.62, 0.62, 11.6, 12.6, 13.1], "log10_prefactor": 18.1}], "N(CH3)2*": [{"step": "N(CH3)2* → CH3NCH2* + H*", "values": "as above"}], "(Cp)*": [{"step": "(Cp)* → cyclo[CCHCHCHCH]* + H*", "rev-vdW-DF2": [0.5, 1.02, 3.6, 5.2, 6.3], "r²SCAN+rVV10": [0.49, 1.0, 3.8, 5.3, 6.4], "optB88-vdW": [0.48, 1.1, 2.7, 4.4, 5.6], "RPBE": [0.67, 1.22, 1.5, 3.4, 4.8], "bonds_at_the_saddle": "C–H 1.64 Å", "log10_prefactor": 14.1}], "N(CH3)3*": [{"step": "N(CH3)3* → N(CH3)3(g)", "values": "as above"}, {"step": "N(CH3)3* → CH3N(CH2)CH3* + H*", "rev-vdW-DF2": [0.29, 1.57, -2.2, 0.4, 2.3], "r²SCAN+rVV10": [0.31, 1.63, -2.8, -0.1, 1.8], "optB88-vdW": [0.28, 1.63, -2.8, -0.1, 1.9], "RPBE": [0.49, 1.72, -3.8, -0.9, 1.2], "bonds_at_the_saddle": "C–H 1.52 Å", "log10_prefactor": 14.2}]}, "the_precursor_alone": {"about": "One dose and purge of the precursor on the clean face at 400 °C, in rev-vdW-DF2's simulation.", "gases_given_off_less_taken_up_per_nm2": {"H2(g)": 3.1, "Ti(N(CH3)2)3Cp(g)": -0.32, "CH3NCH2(g)": 0.0083}, "left_on_each_nm2": {"N*": 0.95, "CCC*": 0.68, "Al*": 0.28, "Ti(cyclo[CCHCHCHCH])*": 0.24, "C*": 0.17}, "one_of_its_routes": "Ti(N(CH3)2)3Cp(g) → Ti(cyclo[CCHCHCHCH])* + 2 CCC* + 19/2 H2(g) + 3 N*", "steps": [{"step": "Ti(N(CH3)2)3Cp(g) → Ti(N(CH3)2)3(Cp)*", "values": "as above"}, {"step": "Ti(N(CH3)2)3(Cp)* → Ti(N(CH3)2)2(Cp)* + N(CH3)2*", "values": "as above"}, {"step": "Ti(N(CH3)2)2(Cp)* → Ti(N(CH3)2)(Cp)* + N(CH3)2*", "values": "as above"}, {"step": "Ti(N(CH3)2)(Cp)* → Ti(Cp)* + N(CH3)2*", "values": "as above"}, {"step": "Ti(Cp)* → Ti(cyclo[CCHCHCHCH])* + H*", "values": "as above"}, {"step": "N(CH3)2* → CH3NCH2* + H*", "times": "3", "values": "as above"}, {"step": "CH3NCH2* → CH3NCH* + H*", "times": "3", "rev-vdW-DF2": [0.15, 0.51, 9.1, 9.9, 10.4], "r²SCAN+rVV10": [0.17, 0.53, 8.8, 9.6, 10.2], "optB88-vdW": [0.19, 0.57, 8.5, 9.3, 9.9], "RPBE": [0.29, 0.61, 8.0, 9.0, 9.6], "bonds_at_the_saddle": "C–H 1.57 Å", "log10_prefactor": 14.3}, {"step": "CH3NCH* → CH3N* + CH*", "times": "3", "rev-vdW-DF2": [-0.99, 0.56, 7.9, 8.9, 9.6], "r²SCAN+rVV10": [-1.11, 0.53, 8.3, 9.2, 9.8], "optB88-vdW": [-1.06, 0.55, 8.0, 9.0, 9.6], "RPBE": [-0.87, 0.65, 7.0, 8.1, 8.9], "bonds_at_the_saddle": "C–N 1.87 Å", "log10_prefactor": 13.8}, {"step": "CH3N* → CH2N* + H*", "times": "3", "rev-vdW-DF2": [0.53, 1.07, 2.7, 4.5, 5.7], "r²SCAN+rVV10": [0.57, 1.13, 2.1, 3.9, 5.2], "optB88-vdW": [0.59, 1.13, 2.1, 4.0, 5.3], "RPBE": [0.72, 1.25, 0.8, 2.9, 4.4], "bonds_at_the_saddle": "C–H 1.67 Å", "log10_prefactor": 13.9}, {"step": "CH2N* → HCN* + H*", "times": "3", "rev-vdW-DF2": [0.63, 1.15, 2.1, 4.0, 5.3], "r²SCAN+rVV10": [0.74, 1.26, 1.0, 3.1, 4.5], "optB88-vdW": [0.61, 1.16, 2.0, 3.9, 5.2], "RPBE": [0.87, 1.36, -0.2, 2.1, 3.7], "bonds_at_the_saddle": "C–H 1.63 Å", "log10_prefactor": 14.1}, {"step": "HCN* → CH* + N*", "times": "3", "rev-vdW-DF2": [-0.64, 0.52, 8.1, 9.0, 9.6], "r²SCAN+rVV10": [-0.76, 0.49, 8.4, 9.2, 9.8], "optB88-vdW": [-0.71, 0.49, 8.4, 9.2, 9.9], "RPBE": [-0.61, 0.43, 9.0, 9.8, 10.3], "bonds_at_the_saddle": "C–N 1.90 Å", "log10_prefactor": 13.6}, {"step": "CH* → C* + H*", "times": "4", "rev-vdW-DF2": [0.78, 1.22, 1.5, 3.6, 5.0], "r²SCAN+rVV10": [0.83, 1.34, 0.3, 2.6, 4.2], "optB88-vdW": [0.74, 1.19, 1.8, 3.8, 5.3], "RPBE": [0.88, 1.3, 0.7, 2.9, 4.4], "bonds_at_the_saddle": "C–H 1.82 Å", "log10_prefactor": 14.3}, {"step": "CH* + C* → CHC*", "times": "2", "rev-vdW-DF2": [-0.39, 0.48, 7.8, 8.7, 9.3], "r²SCAN+rVV10": [-0.35, 0.58, 6.8, 7.9, 8.6], "optB88-vdW": [-0.33, 0.45, 8.2, 9.0, 9.6], "RPBE": [-0.49, 0.41, 8.5, 9.3, 9.9], "bonds_at_the_saddle": "C–C 2.23 Å", "log10_prefactor": 12.9}, {"step": "CHC* → C2* + H*", "times": "2", "rev-vdW-DF2": [0.48, 1.13, 2.6, 4.5, 5.9], "r²SCAN+rVV10": [0.54, 1.21, 1.8, 3.8, 5.3], "optB88-vdW": [0.47, 1.1, 3.0, 4.9, 6.2], "RPBE": [0.53, 1.1, 3.0, 4.8, 6.1], "bonds_at_the_saddle": "C–H 1.83 Å", "log10_prefactor": 14.5}, {"step": "C2* + C* → CCC*", "times": "2", "rev-vdW-DF2": [-1.58, 0.79, 4.4, 5.9, 6.9], "r²SCAN+rVV10": [-1.74, 0.88, 3.5, 5.1, 6.3], "optB88-vdW": [-1.57, 0.78, 4.5, 6.0, 7.0], "RPBE": [-1.68, 0.93, 3.0, 4.7, 5.9], "bonds_at_the_saddle": "C–C 2.04 Å", "log10_prefactor": 12.9}, {"step": "2 H* → H2*", "times": "19/2", "values": "as above"}, {"step": "H2* → H2(g)", "times": "19/2", "values": "as above"}]}, "by_thermodynamics": {"about": "Each reactant's most favourable overall reaction by itself or with the film, whatever its rate, among the calculated solids and this network's gases, by rev-vdW-DF2's free energy at 300 °C.", "Ti(N(CH3)2)3Cp": {"reaction": "10 Al3Ti(s) + Ti(N(CH3)2)3Cp(g) → 3 AlN(s) + 11 TiC(s) + 27 Al(s) + 23/2 H2(g)", "electronic energy, and free energy at 200, 300 and 400 °C with each gas at 1 bar, in eV": {"rev-vdW-DF2": [-9.71, -18.32, -19.54, -20.78], "r²SCAN+rVV10": [-9.84, -18.44, -19.67, -20.91], "optB88-vdW": [-10.56, -19.16, -20.39, -21.63], "RPBE": [-4.53, -13.14, -14.36, -15.6]}, "agreement": "The functionals agree on the sign at 300 °C, where they differ by up to 6.03 eV, or 33% of its mean size."}, "AlH3(N(CH3)3)": {"reaction": "3 Al3Ti(s) + AlH3(N(CH3)3)(g) → AlN(s) + 3 TiC(s) + 9 Al(s) + 6 H2(g)", "electronic energy, and free energy at 200, 300 and 400 °C with each gas at 1 bar, in eV": {"rev-vdW-DF2": [-2.67, -6.53, -7.11, -7.7], "r²SCAN+rVV10": [-2.65, -6.51, -7.09, -7.68], "optB88-vdW": [-2.82, -6.68, -7.26, -7.85], "RPBE": [-1.25, -5.11, -5.69, -6.28]}, "agreement": "The functionals agree on the sign at 300 °C, where they differ by up to 1.57 eV, or 23% of its mean size."}}, "decomposition_in_the_gas": {"method": "Single points in Gaussian bases in our DFT code, on PBE0-D3(BJ) structures, for the single steps that a search with the learned potential OrbMol-v2 found likeliest. Saddles have transition-state theory's rates, and bonds that break without one a ceiling, from rejoining at every collision. The rates are for 10 Pa of the vapour in 100 Pa of N2, and are forward ones alone, so less is lost where the products rejoin. Surfaces, chains and routes of several steps aren't counted, and can be far faster. Against 5 measured rates of silanes' and aluminium alkyls' eliminations at high pressure, the rates were off by a mean factor of 18.1 in ωB97M-V, 19.8 in PBE0-D3(BJ) and 86.0 in r²SCAN-D4. As free-energy barriers, in ωB97M-V, 8 differences between them of over 0.2 eV (0.68 on average) were 29% off, and 100% had the right sign. So ωB97M-V missed our pass mark (tenfold, with differences under 50% off and 85% right in sign). No transition metal's rate was checked, nor the slowing at low pressure. These rates aren't in the simulation.", "Ti(N(CH3)2)3Cp": {"fastest_at_400_°C": "Ti(N(CH3)2)3Cp → Ti(CH3NCH2)(N(CH3)2)Cp + HN(CH3)2", "log10 of the calculated channels' forward rate per second at 200, 300 and 400 °C": {"ωB97M-V": [-1.6, 0.9, 2.6], "PBE0-D3(BJ)": [-0.1, 2.1, 3.7], "r²SCAN-D4": [-0.2, 2.0, 3.6], "ωB97M(2)": [-1.1, 1.2, 2.9], "CCSD(T)": [-1.4, 1.0, 2.8]}}, "AlH3(N(CH3)3)": {"fastest_at_400_°C": "AlH3(N(CH3)3) → AlH3 + N(CH3)3", "log10 of a ceiling on the calculated channels' forward rate per second at 200, 300 and 400 °C": {"ωB97M-V": [2.3, 4.2, 5.3], "PBE0-D3(BJ)": [2.3, 4.2, 5.3], "r²SCAN-D4": [2.0, 4.1, 5.2], "ωB97M(2)": [2.2, 4.2, 5.3], "CCSD(T)": [2.1, 4.1, 5.3]}}}}, "simulated_growth": {"about": "Simulated every 25 °C. Growth is the metal's atoms a nm² in the last cycle, and counts from 0.15. It's unlimited, as in chemical vapour deposition, if it's over 30 or if a dose of the precursor by itself still deposits over a quarter as much after 200 to 1,900 s of it, on the shared steps, which lack any traps or routes that this cycle's add. That deposit may then still be changing, by tenfold or more. What one reactant deposits otherwise is named at about that share, and etching is a net loss of the metal. Such rates assume an endless supply of gas. Self-limited growth needn't be saturated, since the cycle may clear the residues that stop a reactant by itself. A window is where growth is self-limited, the metal's share of the deposit is within 9 at.% of the film's, the precursor doesn't go on depositing with its residues, and no foreign solid is named. One is named only if it's favoured at the end of every dose (in unlimited growth, of the precursor's), among the elements and the incomplete set of compounds, nearly all binary, that were calculated. The face also has to hold over one atom a nm² of each of its foreign elements, even if only in whole ligands, so a solid may be favoured within a window too. Of several, the one that gains most for each of its atoms is named, though another may be more stable. All four functionals put every checked deposition from a halide, a carbonyl or RuO4 too far uphill, by about half of its enthalpy's mean size, so a lack of growth, or etching, may be false even where they agree.", "doubt": "The precursor's carbon has no sink in the model's main runs, so any that stays shuts the face, and limits the growth by assumption. A lack of deposition by the precursor alone, or a window's upper end, is therefore no sign that it's stable. In the other limit, if its carbon can also become graphite with no barrier, which may be too easy, the precursor alone still stops up to 650 °C in rev-vdW-DF2. Other residues, or fragments that don't reach bare C, can still shut the face, so that is no sign of stability either. Near or below the simulated amounts of N*, DFT's layers rebuild the face or react, so their saturation is unsure, and a real face may go on reacting.", "rev-vdW-DF2": {"outcomes": {"50 to 100 °C": "the cycles deposit an excess of the co-reactant's metal, with solid Al4C3 favoured; the co-reactant by itself, from the clean face, goes on depositing its own metal", "125 to 325 °C": "the cycles deposit an excess of the co-reactant's metal, with solid AlN favoured; the co-reactant by itself, from the clean face, goes on depositing its own metal", "350 to 425 °C": "no growth of Al3Ti, with solid AlN favoured; the co-reactant by itself, from the clean face, goes on depositing its own metal", "450 to 650 °C": "the cycles deposit an excess of the co-reactant's metal, with solid AlN favoured; the co-reactant by itself, from the clean face, goes on depositing its own metal"}, "°C": [100, 150, 200, 250, 300, 350, 400], "Ti in a cycle": [0, 0, 0, 0, 0, 0.021, 0], "Al in a cycle": [680000, 5700000, 13000000, 12000000, 12000000, 0, 0], "Ti from the precursor alone, with no sink for its carbon": [0, 0, 0, 0, 0, 0.0088, 0], "Ti from the precursor alone, if its residues can form solids, and its carbon graphite, with no barrier": [0, 0, 0, 0, 0, 0.021, 0.018], "atoms from AlH3(N(CH3)3) alone, in one dose after a long exposure of the clean face": [700000, 7500000, 13000000, 12000000, 96, 420, 5100], "still_changing_in_the_last_cycle": "350 to 375 and 450 °C", "C left in broken ligands by its first dose": [0.41, 3.6, 4.0, 3.5, 3.5, 4.0, 3.4], "at_400_°C_where_the_cycles_give_no_growth": {"left_on_each_nm2": {"N*": 14, "Al*": 9.4, "CCC*": 3.7, "C*": 0.06}, "most_limiting_step": "The face is still slowly filling with C and N, of which the doses remove less than they bring."}}, "r²SCAN+rVV10": {"outcomes": {"50 to 100 °C": "the cycles deposit an excess of the co-reactant's metal, with solid Al4C3 favoured; the co-reactant by itself, from the clean face, goes on depositing its own metal", "125 °C": "the cycles deposit an excess of the co-reactant's metal; the co-reactant by itself, from the clean face, goes on depositing its own metal", "150 to 575 °C": "the cycles deposit an excess of the co-reactant's metal, with solid AlN favoured; the co-reactant by itself, from the clean face, goes on depositing its own metal", "600 to 650 °C": "the cycles deposit an excess of the co-reactant's metal, off the film's composition, with solid AlN favoured; the co-reactant by itself, from the clean face, goes on depositing its own metal"}, "°C": [100, 150, 200, 250, 300, 350, 400], "Ti in a cycle": [0, 0, 0, 0, 0, 0, 0.03], "Al in a cycle": [22000, 340000, 2400000, 9000000, 12000000, 11000000, 120], "Ti from the precursor alone, with no sink for its carbon": [0, 0, 0, 0, 0, 0, 0.017], "Ti from the precursor alone, if its residues can form solids, and its carbon graphite, with no barrier": [0, 0, 0, 0, 0, 0, 0.029], "atoms from AlH3(N(CH3)3) alone, in one dose after a long exposure of the clean face": [23000, 360000, 3200000, 700, 92, 150, 400], "still_changing_in_the_last_cycle": "50, 250, 400, 450 to 475 and 550 °C", "where_the_layer_swings_from_cycle_to_cycle_so_that_the_last_ones'_mean_is_given": "575 to 600 °C", "C left in broken ligands by its first dose": [0.032, 1.7, 4.5, 5.0, 5.1, 5.3, 5.9]}, "optB88-vdW": {"outcomes": {"50 to 125 °C": "the cycles deposit an excess of the co-reactant's metal, with solid Al4C3 favoured; the co-reactant by itself, from the clean face, goes on depositing its own metal", "150 to 350 °C": "the cycles deposit an excess of the co-reactant's metal, with solid AlN favoured; the co-reactant by itself, from the clean face, goes on depositing its own metal", "375 to 500 °C": "no growth of Al3Ti, with solid AlN favoured; the co-reactant by itself, from the clean face, goes on depositing its own metal", "525 to 550 °C": "the cycles deposit an excess of the co-reactant's metal, with solid AlN favoured; the co-reactant by itself, from the clean face, goes on depositing its own metal", "575 to 650 °C": "the cycles deposit an excess of the co-reactant's metal, off the film's composition, with solid AlN favoured; the co-reactant by itself, from the clean face, goes on depositing its own metal"}, "°C": [100, 150, 200, 250, 300, 350, 400], "Ti in a cycle": [0, 0, 0, 0, 0, 0.026, 0], "Al in a cycle": [490000, 5100000, 13000000, 12000000, 12000000, 11000000, 0], "Ti from the precursor alone, with no sink for its carbon": [0, 0, 0, 0, 0, 0.014, 0], "Ti from the precursor alone, if its residues can form solids, and its carbon graphite, with no barrier": [0, 0, 0, 0, 0, 0.03, 0.028], "atoms from AlH3(N(CH3)3) alone, in one dose after a long exposure of the clean face": [490000, 5500000, 13000000, 650000, 74, 33, 100], "still_changing_in_the_last_cycle": "375, 500 and 550 °C", "C left in broken ligands by its first dose": [0.061, 2.7, 5.2, 5.1, 5.3, 7.0, 7.2], "at_400_°C_where_the_cycles_give_no_growth": {"left_on_each_nm2": {"N*": 14, "Al*": 13, "CCC*": 5.2, "C*": 0.13}, "most_limiting_step": "The face is still slowly filling with C and N, of which the doses remove less than they bring."}}, "RPBE": {"outcomes": {"50 to 650 °C": "the cycles deposit an excess of the co-reactant's metal; the co-reactant by itself, from the clean face, goes on depositing its own metal"}, "°C": [100, 150, 200, 250, 300, 350, 400], "Ti in a cycle": [0, 0, 0, 0, 0, 0, 0], "Al in a cycle": [320000, 1000000, 1700000, 1900000, 1600000, 1100000, 720000], "Ti from the precursor alone, with no sink for its carbon": [0, 0, 0, 0, 0, 0, 0], "Ti from the precursor alone, if its residues can form solids, and its carbon graphite, with no barrier": [0, 0, 0, 0, 0, 0, 0], "atoms from AlH3(N(CH3)3) alone, in one dose after a long exposure of the clean face": [320000, 1000000, 1700000, 1900000, 1600000, 1100000, 720000], "C left in broken ligands by its first dose": [0, 0, 0, 0, 0, 0, 0]}, "rev-vdW-DF2, if every adsorbate crowds every other": {"50 to 125 °C": "the cycles deposit an excess of the co-reactant's metal, with solid Al4C3 favoured; the co-reactant by itself, from the clean face, goes on depositing its own metal", "150 to 625 °C": "the cycles deposit an excess of the co-reactant's metal, with solid AlN favoured; the co-reactant by itself, from the clean face, goes on depositing its own metal", "650 °C": "the cycles deposit an excess of the co-reactant's metal; the co-reactant by itself, from the clean face, goes on depositing its own metal"}}, "one_simulated_cycle": {"about": "Cycle 100 of rev-vdW-DF2's simulation at 400 °C, on each nm². Only the largest amounts are given.", "doses": [{"dose": "Ti(N(CH3)2)3Cp", "gases_given_off_less_taken_up": {"H2(g)": 0.023}, "left_after_its_purge": {"N*": 14, "Al*": 9.4, "CCC*": 3.7, "C*": 0.068}, "change_in_solids": {}}, {"dose": "AlH3(N(CH3)3)", "gases_given_off_less_taken_up": {"AlH3(N(CH3)3)(g)": -0.031, "N(CH3)3(g)": 0.031, "AlH3(g)": 0.029, "H2(g)": 0.0054}, "left_after_its_purge": {"N*": 14, "Al*": 9.4, "CCC*": 3.7, "C*": 0.06}, "change_in_solids": {}}], "atoms_still_piling_up_in_each_cycle": {"C": 0.025}}, "simulated_window_up_to_400_°C": {"rev-vdW-DF2": "none", "r²SCAN+rVV10": "none", "optB88-vdW": "none", "RPBE": "none", "agreement": "No functional has one.", "rev-vdW-DF2, if every adsorbate crowds every other": "none"}}